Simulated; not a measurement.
{"formula": "BiFeO3", "space_group": "P4mm", "property": "vacancy", "of": {"defect": "Bi vacancy", "charge": 0}, "method": {"name": "r²SCAN+U (U = 2.5 eV on Fe) supercell, relaxed in a fixed cell", "program": "dft"}, "notes": ["Only the neutral defect was calculated, though in a crystal with a gap a charged one may cost less.", "The values leave out spin–orbit coupling.", "The remaining notes are on the crystal's structure and ground state.", "In our tests on oxides, the gap in r²SCAN with a U missed measured ones by 0.5 eV on average, and was about as often too wide as too narrow.", "With spin–orbit coupling a gap in r²SCAN+U is usually too narrow, so it needn't be nearer the real one than the gap without.", "r²SCAN+U can choose the wrong magnetic order, or give one to a crystal that really has none."], "values": {"formation_energy_with_its_atom_put_in_its_element_eV": null, "element_as": null, "change_of_net_moment_muB": null}, "structure": {"cell": {"a": 3.721, "c": 4.788}, "sites": [["Bi", "1a", 0, 0, 0], ["Fe", "1b", 0.5, 0.5, 0.4299], ["O", "1b", 0.5, 0.5, 0.8123], ["O", "2c", 0.5, 0, 0.2826]], "relaxed_in": "r²SCAN+U (U = 2.5 eV on Fe)", "starting_structure": "a calculated one from the Open Quantum Materials Database"}, "ground_state": {"method": "r²SCAN+U", "program": "dft", "energy_above_hull_meV_per_atom": 19, "magnetic_order": "antiferromagnetic"}, "notes_on_the_results": {"notes": ["Its energy isn't settled. One Bi lies 7.4 Å away, about as far as the supercell reaches, yet its bond to one O, which is 5.7 Å from the defect, goes from 2.46 to 2.74 Å. So the distortion may be that of the defect and its copies together, and a lone one's may differ. The crystal itself has a lower form, into which the defect lets it relax. With the atom put back, the supercell of 80 atoms relaxes to 8 meV per atom under the crystal, or 0.66 eV in all. There O has moved furthest, by 0.27 Å, and to within 0.1 Å the space group is Pna2_1. In a supercell of 80 atoms that repeats every 10.5 Å, the calculation gave 6.21 eV for the vacancy, against rhombohedral Bi (space group R-3m). The vacancy is set against the supercell relaxed without it, which lies 0.66 eV under the undistorted crystal. The cell's net moment changed by 1.00 μB. A lone vacancy's energy in this crystal may be very different, so nothing here counts as a value. A learned potential (PET-OMat) finds the crystal itself ready to distort, as DFT does, so DFT started from the undistorted crystal. There was no general search for other minima, and one may be lower. Two further starting structures for DFT had a new bond between two of the vacancy's anions. One of those gave the lowest form. Its lead over the other forms may include the crystal's own gain.", "The remaining notes are on the crystal's structure and ground state.", "Another structure of this formula, a measured one (COD 2102909) in space group R3c, lies 15 meV per atom below the crystal."]}, "run_times": {"this_property": ["The learned potential PET-OMat, relaxations of a supercell with a vacancy (79 atoms, 1 defect position): 2.2 min on 16 vCPUs (AMD EPYC).", "r²SCAN+U relaxation in a fixed cell, 12 runs (9 k-points, spin-polarised): from 2.9 min (80 atoms, 7 steps) to 6.7 min (79 atoms, 13 steps) on 16 vCPUs (AMD EPYC), summing to 58 min.", "r²SCAN+U single point, 2 runs (10 atoms, spin-polarised): 9 s (72 k-points) and 13 s (128 k-points) on 4 vCPUs (AMD EPYC).", "r²SCAN+U single point, 4 runs (16 k-points, spin-polarised): from 88 s to 2.2 min (both of those: 79 atoms) on 16 vCPUs (AMD EPYC), summing to 7.3 min.", "Together these used 18 vCPU-hours.", "Its runs, timed or not, include those on the perfect crystal, but not any shared ones behind its element's energy."]}}